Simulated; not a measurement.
{"formula": "V8N", "space_group": "P4_2/mnm", "property": "Bader charges", "method": {"name": "r²SCAN, with Bader's analysis of the density", "program": "our DFT code", "known_error": "In our tests on over 100 crystals, our DFT code's and VASP's mean charges of an element differed by 0.01 e in the median, and by about 0.3 e at most, in perchlorates, where our DFT code's match a calculation with all the electrons."}, "notes": ["Sites are numbered by element in the order of the structure's list, and are given only where an element's atoms differ by 0.05 e or more.", "A Bader charge is not an oxidation state: in a salt it's usually smaller, and in an alloy it also counts how the atoms share the space.", "Our own script averages the atoms' charges, and gives any maximum of the density on a bond between two like atoms of a non-metal or metalloid to those atoms.", "Electrons between the atoms, as in an electride, count as an atom's unless the density has a maximum there."], "values": {"mean_charges_e": {"V": 0.22, "N": -1.79}, "charges_of_unlike_sites_e": {"V1": 0.16, "V2": 0.64, "V3": 0.04}, "mean_basin_volumes_Å3": {"V": 12.7, "N": 9.6}}, "structure": {"cell": {"a": 8.679, "c": 2.959}, "sites": [["V", "4f", 0.1569, 0.1569, 0], ["V", "4f", 0.3876, 0.3876, 0], ["V", "8i", 0.1148, 0.6269, 0], ["N", "2a", 0, 0, 0]], "relaxed_in": "r²SCAN", "starting_structure": "a calculated one from the Materials Project"}, "ground_state": {"method": "r²SCAN", "program": "our DFT code", "energy_above_hull_meV_per_atom": 0, "magnetic_order": "none"}, "run_times": {"this_property": ["Our DFT code, r²SCAN single point with Bader charges (18 atoms, 384 k-points): 1.7 min on 4 vCPUs (AMD EPYC)."]}}